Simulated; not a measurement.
{"formula": "Na4BiPu3S8", "space_group": "R-3m", "property": "refractive index and optical absorption", "method": {"name": "r²SCAN by independent particles, moved to HSE06's gap, without excitons, local fields, phonons or spin–orbit coupling", "program": "dft", "known_error": "We have no test on magnets, and in our tests on 54 other crystals with direct gaps over 1.2 eV, it missed the refractive index measured below the gap by 3% on average."}, "notes": ["Spin–orbit coupling, which is left out, splits a partly filled f shell, and may change the gap and this spectrum markedly.", "The onsets share the error of HSE06's gap. We have no test on such magnets, and in our tests on four magnetic dioxides of actinides HSE06 missed the measured gap by 0.3 eV on average.", "Coordinates of k are in the reciprocal axes of the conventional cell.", "The remaining notes are on the crystal's structure and ground state.", "A partly filled 5f shell has several states in r²SCAN, and a calculation can end in one that is up to 0.1 eV per atom above the lowest, with another gap and another ranking of the magnetic orders.", "r²SCAN puts the filled 5f levels of plutonium too high and the empty ones too low, so the real gap may be much wider than r²SCAN's.", "With spin–orbit coupling a gap in r²SCAN is usually too narrow, so it needn't be nearer the real one than the gap without.", "r²SCAN can choose the wrong magnetic order, or give one to a crystal that really has none."], "caution": "Some of these results are doubtful; see the notes after them.", "structure": {"cell": {"a": 8.166, "c": 19.848}, "sites": [["Na", "3a", 0, 0, 0], ["Na", "9e", 0.5, 0, 0], ["Bi", "3b", 0, 0, 0.5], ["Pu", "9d", 0.5, 0, 0.5], ["S", "6c", 0, 0, 0.2436], ["S", "18h", 0.1654, 0.8346, 0.0889]], "relaxed_in": "r²SCAN", "starting_structure": "a calculated one from the Alexandria database"}, "values": {"refractive_index_at_long_wavelengths": 2.32, "electronic_permittivity": 5.39, "refractive_index_at_589_nm": 2.46, "refractive_index_at_589_nm_by_polarisation": {"across c": 2.57, "along c": 2.24}, "birefringence_at_long_wavelengths": 0.235, "birefringence_at_589_nm": 0.322, "abbe_number": null, "onset_of_direct_absorption_at_1_per_μm_eV": 2.66, "onset_above_band_gap_eV": 0.05, "onset_of_direct_absorption_at_10_per_μm_eV": 3.01, "direct_absorption_at_589_nm_per_μm": 0, "efficiency_of_an_ideal_solar_cell_0.5_μm_thick_by_direct_absorption_percent": 9.3}, "ground_state": {"method": "r²SCAN", "program": "dft", "energy_above_hull_meV_per_atom": 0, "magnetic_order": "ferromagnetic", "kind_of_order_is_decided_in_this_method": false}, "notes_on_the_results": {"notes": ["Every transition is moved up by 1.73 eV, which makes the least direct gap 2.62 eV, as in HSE06. That is also its band gap, to within 0.02 eV. The calculated cell is nearly 4 copies of a smaller one, whose bands it folds together, so the least direct gap here may be an indirect gap of that smaller cell.", "The transition across r²SCAN's least direct gap, at a point near k = (0.33, 0, 1.33) in this cell's folded zone, is forbidden or nearly so: its Kane energy 2|p|²/m is under 0.01 eV. The first transition at that point whose mean Kane energy is 1 eV or more lies 2.69 eV higher.", "Some polarisation reaches 1 per μm at 2.65 eV, and at 2.77 eV all of them do, a spread of 0.12 eV. By axis, it is first reached at 2.65 eV across c and 2.77 eV along c.", "Up to 10 eV, the mean ε₂, smoothed by 0.1 eV, has peaks of 2.6 at 3.4 eV and 10 at 6.1 eV.", "The mean index rises by 0.1698 from 656 to 486 nm, for an Abbe number of 8.6, which doesn't count, since the crystal absorbs at or near those wavelengths.", "Sunlight (AM1.5G) offers 4.9 mA/cm² above the band gap of 2.61 eV, of which a film 500 nm thick on a mirror, with no reflection at its front, absorbs 4.4. With only the radiative loss of a perfect absorber with that gap, a film's efficiency would be 9.3%. That is as uncertain as the absorption near the edge.", "The shift exceeds the gap that it corrects, so the strength of the absorption near the edge is uncertain. Where that absorption is strong, the index is uncertain too, even at long wavelengths. In a magnet one shift for all transitions is crude, and those within an ion's own shell, which colour many such crystals, are missing. With Bi and Pu, spin–orbit coupling could lower the edge by anything from almost nothing to about 1.2 eV, and no value from this spectrum is corrected for that. If p, d or f levels of Bi and Pu form a band edge, spin–orbit coupling mixes them, which can brighten a weak or forbidden transition, though not one that parity forbids, and can shrink the spread between polarisations. r²SCAN misplaces the f levels of Pu, so the transitions from or to them are unreliable.", "The remaining notes are on the crystal's structure and ground state.", "The ground state's moments on plutonium are the spins alone, without the orbital moments that spin–orbit coupling brings. The real moments on plutonium, and their order, may be quite different, or they may vanish.", "The magnetic order is undecided, since the lowest states are too close to rank with confidence."]}, "run_times": {"this_property": ["HSE06 single point with band energies, 2 runs (16 atoms, 3×3×3 k-mesh, bands at 3 k-points, spin-polarised): 2.5 to 4.8 min each on 16 vCPUs.", "PBEsol+U single point, 2 runs (16 atoms, 9 k-points, spin-polarised): 7 to 29 s each on 4 vCPUs.", "PBEsol+U search for the lowest filling of the orbitals (16 atoms, 9 k-points, spin-polarised, light settings): 76 s on 4 vCPUs (Intel Xeon).", "r²SCAN single point with independent-particle optics, 2 runs (16 atoms, 128 k-points, spin-polarised): 74 s (1 k-point for the optics, 60 empty bands) and 9.4 min (107 empty bands, k·p interpolation between the k-points) on 16 vCPUs.", "Together these used 4.9 vCPU-hours."]}}